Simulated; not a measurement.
{"material": "amorphous Al₅₁Ta₄₉ oxide", "nominal_atomic_percent": {"Al": 17.06, "O": 66.56, "Ta": 16.39}, "how_its_cells_were_made": "The learned potential PET-MAD-S 1.6 cooled 6 melts of about 102 atoms (starting temperature 3900 to 4300 K) at 85 to 94 K/ps, with its pressure corrected to DFT's, to 45% of their starting temperature, and then to 300 K in a few ps. VASP, in r²SCAN+rVV10 without spin, then relaxed each glass's atoms and volume at 0 K. Springs kept the hot anions from pairing. So fast a quench leaves more disorder than a real glass has, and the composition may really crystallise or unmix.", "cell": "Number 2 of 6. One cell's values scatter about the glass's.", "atoms_in_the_cell": {"Al": 18, "O": 67, "Ta": 16}, "structure": {"method": "A learned potential's quench, last relaxed in r²SCAN+rVV10 by our DFT code.", "cubic_cell_side_angstrom": 10.775, "positions_angstrom": {"Al": [[2.71, 3.23, 1.2], [4.35, 7.81, 7.01], [8.77, 4.23, 6.32], [2.61, 4.41, 4.61], [5.03, 4.39, 3.05], [6.47, 10.68, 3.62], [1.23, 3.04, 6.5], [0.76, 0.12, 5.39], [5.92, 10.43, 6.57], [2.8, 5.71, 7.56], [3.67, 10.41, 8.57], [3.18, 6.28, 2.21], [4.59, 1.31, 1.69], [9.81, 3.48, 8.59], [8.96, 1.96, 3.85], [0.62, 0.83, 8.41], [9.53, 7.17, 6.04], [3.47, 10.33, 3.53]], "O": [[7.29, 5.35, 10.37], [4.1, 4.49, 8.17], [8.73, 4.82, 8.24], [10.27, 10.29, 7.94], [0.93, 8.8, 0.34], [3.48, 4.51, 2.14], [6.55, 8.48, 0.33], [1.05, 1.24, 6.68], [1.54, 6.22, 1.19], [2.01, 0.35, 4.13], [0.92, 8.19, 3.07], [9.5, 7.25, 7.8], [8.27, 2.57, 0.01], [6.27, 9.64, 5.05], [5.55, 3.6, 9.85], [1.38, 3.1, 4.53], [9.7, 2.12, 2.27], [8.54, 5.81, 5.58], [4.3, 1.25, 8.51], [1.43, 5.9, 8.7], [10.36, 1.0, 4.39], [0.79, 0.4, 1.65], [5.37, 1.27, 6.13], [4.52, 9.54, 7.31], [10.34, 3.55, 6.89], [3.36, 10.42, 1.69], [3.79, 9.65, 10.16], [3.58, 8.71, 4.29], [5.67, 9.14, 2.74], [7.27, 1.56, 4.27], [6.56, 4.33, 4.0], [10.54, 3.84, 10.18], [7.92, 10.55, 2.62], [2.82, 7.14, 6.42], [9.91, 1.81, 8.97], [4.11, 6.84, 8.44], [7.17, 3.41, 6.49], [5.51, 7.21, 5.89], [2.41, 6.03, 3.87], [2.55, 4.18, 10.45], [7.25, 10.34, 7.68], [4.88, 6.24, 3.16], [1.96, 10.39, 8.84], [0.95, 3.02, 1.44], [8.87, 8.77, 5.98], [7.35, 7.0, 3.64], [5.62, 2.98, 1.84], [4.78, 6.03, 0.16], [10.07, 6.43, 10.64], [1.04, 9.24, 5.7], [3.62, 7.85, 1.53], [2.92, 2.04, 2.53], [6.74, 6.85, 8.53], [2.24, 4.54, 6.33], [9.04, 3.64, 4.5], [9.17, 0.22, 0.19], [7.87, 4.55, 1.9], [3.64, 1.99, 0.2], [0.29, 6.69, 5.41], [4.89, 0.7, 3.42], [9.15, 8.52, 1.53], [9.85, 6.14, 2.77], [1.98, 2.78, 8.27], [0.98, 1.13, 10.23], [4.29, 3.67, 4.59], [8.54, 8.54, 9.62], [5.86, 0.14, 0.9]], "Ta": [[10.7, 7.47, 1.68], [8.31, 5.31, 3.59], [0.98, 5.31, 10.35], [10.19, 1.89, 0.36], [8.47, 6.58, 9.29], [1.91, 10.3, 0.18], [5.4, 5.62, 9.35], [8.79, 9.29, 7.8], [6.02, 2.75, 5.24], [7.91, 9.83, 0.92], [1.05, 1.76, 3.03], [5.67, 7.72, 4.12], [3.63, 2.84, 9.17], [6.94, 3.66, 0.52], [1.72, 7.72, 4.87], [4.87, 9.06, 0.9]]}}, "density": {"method": "The volume that VASP's r²SCAN+rVV10 gave after the learned potential's quench.", "known_error": "It was 4% from the measured density (root mean square) in 45 oxide glasses and dense films.", "g_per_cm3": 5.91}, "thermal_conductivity": {"method": "Calculated by the harmonic theory of Allen and Feldman, in r²SCAN+rVV10 without spin, by our plane-wave PAW DFT code. That relaxed the cell's atoms again at its volume, to 0.003 eV/Å, and found its force constants by perturbation theory, at 500 eV and Γ. They were interpolated to 4×4×4 wavevectors, with the long-ranged forces of the Born charges. A mode's diffusivity sums its couplings to the others by the heat flux, and we gave that sum's delta function a Gaussian's standard deviation of 1.3 meV, which is four spacings of the lower half of the modes. The modes have Bose–Einstein statistics, and the structure is frozen at every temperature. Anharmonicity, the long free paths of sound waves, any electrons' heat and a film's interfaces are left out.", "known_error": "It usually reads low, and it failed its check on films. For about 55 bulk oxide glasses at room temperature, it gave a median 0.8 of the measured value, and 0.65 to 1.1 for eight in ten. About a quarter of those were measured as diffusivities, which we multiplied by our own heat capacities. For 19 oxide and nitride films the median was 0.8 too, but that range was 0.5 to 1.6, and it predicted the changes between one laboratory's films no better than assuming none. In–Zn and In–Ga–Zn oxides read 0.45 to 0.75, and no oxide of Hf or Zr could be checked. Other temperatures are nearly unchecked, and the cold values can be much lower still, as Si₃N₄'s was at 100 K.", "at_300_k_w_per_m_k": 0.81, "along_x_y_and_z_at_300_k_w_per_m_k": [0.784, 0.811, 0.835], "by_temperature_w_per_m_k": {"100 K": 0.358, "150 K": 0.52, "200 K": 0.645, "250 K": 0.739, "300 K": 0.81, "400 K": 0.904, "500 K": 0.96, "600 K": 0.995}}, "dielectric_response": {"method": "Perturbation theory in r²SCAN+rVV10 by our DFT code, on a shifted 2×2×2 mesh, with the ions' part from the harmonic modes at Γ. One soft mode can dominate that part in a cell.", "known_error": "These weren't themselves checked against measurements. In 356 oxide cells both constants were a median 2% above those of a method in VASP, whose static constant erred by about 25% against measured oxides. That one was 1.6 to 1.8 times too high for five of nine films with much La or Zr, and only 0.4 to 0.6 of the four highest measured constants, those of Nb₂O₅, SrTa₂O₆, LaLuO₃ and a bismuth borate.", "electronic_dielectric_constant": 3.61, "static_dielectric_constant": 15.1, "mean_born_charges_e": {"Al": 3.07, "O": -2.15, "Ta": 5.54}}, "run_times": ["r²SCAN+rVV10 relaxation, perturbation theory with a field and Allen–Feldman sums in our DFT code (101 atoms): 514 s on 16 vCPUs (AMD EPYC)."]}